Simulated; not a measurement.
{"film": "amorphous In–Ga oxide (In:Ga = 1:1)", "defect": "an oxygen vacancy", "method": "Plane-wave PAW DFT in VASP 6.6.1, with the potentials In_d, Ga_d_GW, Zn, O and H, at 450 eV, in a periodic amorphous cell of about 72 metal atoms, made self-consistent at the one k-point (¼, ¼, ¼). Each run begins with a rough one in PBEsol, which in a charged cell gives a BRMIX warning, as it starts from neutral atoms. Every run is a single point at a structure that r²SCAN relaxed in our DFT code, in a cell that a learned potential had quenched. A defect's structure is a minimum from a search about one site. It needn't be the lowest there, nor its charge the stable one. The cell has one defect for about 100 O, and a uniform background cancels any charge. Its O are matched to the perfect film's by the least movement, which also names any vacant site, and a distance from the defect is from the nearest of that site and its H. r²SCAN and LAK are meta-GGAs, and HSE06 is a screened hybrid. A shift is a core electron's binding energy, as XPS sees it, less its element's mean in the perfect cell. An initial-state shift has no hole, and is that of the depth of r²SCAN's 1s level, for the metals too. A shift with the hole comes from the cost in total energy of taking an electron from one atom's O 1s, In 3d, Ga 2p or Zn 2p shell and out of the cell, while the valence electrons relax, without spin, and the atoms and the other core electrons are held. That cost less the 1s level's depth is set against its mean over eight O, or two atoms of that metal, drawn at random from the perfect cell, and the difference is added to the initial-state shift. A defect's cell is aligned with the perfect one on the levels of the half of the atoms that lie furthest from the defect. The atoms described are any hydroxyl's O, the nearest metal to any H on metal and, where electrons are trapped, the nearby metal or pair of metals whose spheres gain most s electrons in r²SCAN. Beside an H, those must also match the metals that hold the electrons in our DFT code. If that leaves no O or no metal, the most changed one is added, which is that within 4 Å whose 1s level the defect moves most, up or down. In, Ga and Zn count as bonded to O within 2.65, 2.35 and 2.5 Å, and to H within 2.45, 2.2 and 2.25, and H to O within 1.3.", "film's_making": "The film is modelled by 8 cubic, periodic and stoichiometric cells of 180 atoms, with no surface and no hydrogen of their own. A learned potential cooled each from a melt, at 10 K/ps from 1,900 to 700 K, at no pressure. r²SCAN relaxed the cells to zero pressure, though a cube keeps a shear stress of about 1 GPa, and aged them: it put a vacancy (neutral, and +2) or a proton at each O, or a hydride beside each metal atom, relaxed, undid that and relaxed again, and kept any form that was over 0.04 eV lower with no O–O or metal–metal bond. A wider search can still find lower ones. A sputtered or ALD film isn't made so, and its structure may differ.", "known_errors": "An initial-state shift can have the wrong sign beside a defect: in our first 450 or so defects, r²SCAN's hole added 0.4 to 1.0 eV at a hydroxyl, and took 0.3 to 1.0 eV from a metal with trapped electrons, 0.2 ± 0.1 from a hydride's metal and 0.1 ± 0.2 from an O beside a vacancy. Beside a charged defect that was alone, with no free carriers, the shifts would be roughly 0.2 eV higher for each positive charge and lower for each negative one, which can be 100% of them, and that isn't added. The few drawn atoms leave the zero of the shifts with a hole unsure by about 0.04 eV, or 8% of a shift of 0.5 eV. In five defects' cells, a cutoff of 600 eV or four k-points moved r²SCAN's shifts by at most 0.01 eV, or 2% of their mean size. Between gases, such shifts were within about 5% of those of PySCF with all electrons, though each metal had only two or three gases. No larger cell was tried, and no second code has repeated a film.", "lab_check": "Against hydroxyls' measured O 1s shifts in eight crystalline hydroxides and oxyhydroxides, r²SCAN's were 14% (0.16 eV) off on average, mostly too small, which passes our bar of 25%. LAK's and HSE06's were 12% off. In amorphous InGaZnO₄, ZnGa₂O₄ and ZnAl₂O₄, seven separations of O 1s from a metal's line, less the same in that metal's own oxide, were 92% (0.23 eV) off in r²SCAN, which misses that bar, though the sources themselves scatter by 0.1 to 0.3 eV. The shifts of metal–metal bonds in GaSe and InSe had the right sign and were 33% too small, but are too few for a test. No shift at a vacancy or a hydride was checked.", "series": "XPS shifts: oxygen vacancies in amorphous In–Ga oxide (In:Ga = 1:1)", "cell": {"name": "cell 4, site 131", "atoms_with_no_defect": "In36 Ga36 O108", "side_Å": 13.31, "film's_density_g/cm³": 6.02}, "charge": "+2", "metals_about_the_vacant_site_in_the_perfect_film": "In2Ga", "atoms_within_4_Å_of_the_defect_or_described_below,_by_their_numbers_in_this_cell,_xyz_in_Å": "the vacant site: 0.00 0.00 0.00; O 127: -0.35 1.85 -0.28; In 29: 0.75 1.13 1.57; O 100: -0.83 -0.26 2.08; In 7: -1.82 -1.41 0.49; Ga 51: 0.21 1.63 -2.02; O 114: 0.03 -1.62 -2.25; O 103: 2.54 1.07 0.55; O 109: 1.75 0.82 -2.49; O 150: -3.11 -0.23 -0.63; O 148: -1.04 0.80 -3.06; O 131: 2.78 -1.68 -0.78; O 115: -0.68 -3.08 1.65; Ga 48: 3.63 -0.16 -0.27; O 121: -0.34 2.52 2.63; In 14: 2.03 -1.32 -2.74; Ga 46: -1.59 3.33 -0.23; O 140: -1.93 -3.15 -0.73; In 31: -2.12 1.47 2.81; O 139: -2.84 2.54 0.94", "about_this_form": ["The film doesn't go back once this defect is undone, so its changes include a lasting rearrangement."], "atoms": [{"line": "O 1s of atom 114", "is": "the most changed O within 4 Å", "neighbours_(and_how_many_O_each_metal_has)": "Ga at 1.84 Å (4 O), Ga at 2.01 Å (5 O), In at 2.08 Å (6 O)", "from_the_defect_Å": 2.77, "in_the_perfect_film": "Ga at 1.84 Å (4 O), Ga at 1.85 Å (4 O), In at 2.10 Å (6 O)", "moved_from_there_Å": 0.74, "initial-state_shift_in_r²SCAN_eV": -0.66, "of_which_the_change_from_the_perfect_film_eV": -0.67, "shift_with_the_hole_eV": {"r²SCAN": -0.61, "LAK": -0.62, "HSE06": -0.64}}, {"line": "In 3d of atom 14", "is": "the most changed metal within 4 Å", "neighbours": "O at 2.08, 2.13, 2.14, 2.17, 2.23 and 2.27 Å; nearest metal Ga at 2.98 Å", "from_the_defect_Å": 3.66, "in_the_perfect_film": "O at 2.10, 2.11, 2.12, 2.15, 2.21 and 2.55 Å; nearest metal Ga at 2.97 Å", "moved_from_there_Å": 0.13, "initial-state_shift_in_r²SCAN_eV": -0.73, "of_which_the_change_from_the_perfect_film_eV": -0.65, "shift_with_the_hole_eV": {"r²SCAN": -0.63, "LAK": -0.66, "HSE06": -0.68}}], "other_atoms_within_4_Å": {"columns": "the atom (and its neighbours), its distance from the defect in Å, its initial-state shift in r²SCAN, and the change in that from the perfect film, in eV", "rows": ["O 127 (InGa2, was Ga3) 1.90 -0.04 -0.19", "In 29 (5 O) 2.07 0.30 0.30", "O 100 (In4) 2.25 0.55 0.41", "In 7 (5 O, was 6 O) 2.35 0.01 0.52", "Ga 51 (4 O) 2.60 -0.15 -0.01", "O 103 (InGa2) 2.81 0.28 0.03", "O 109 (In2Ga) 3.15 -0.39 -0.22", "O 150 (In3) 3.18 -0.45 0.02", "O 148 (InGa2) 3.33 -0.03 -0.08", "O 131 (In2Ga) 3.34 -0.27 -0.38", "O 115 (In4) 3.56 -0.40 -0.01", "Ga 48 (4 O) 3.64 -0.45 -0.21", "O 121 (In3) 3.66 -0.18 -0.21", "Ga 46 (5 O, was 4 O) 3.70 0.26 0.19", "O 140 (In2Ga) 3.77 -0.42 0.21", "In 31 (6 O) 3.81 0.17 -0.39", "O 139 (In3Ga, was In2Ga) 3.92 -0.35 -0.06"]}, "initial-state_shifts_in_r²SCAN_of_the_cell's_107_O": {"mean_change_from_the_perfect_film_of_the_12_within_4_Å_eV": -0.1, "greatest_eV": {"here": 0.91, "at_the_same_sites_in_the_perfect_film": 0.99}, "number_over_+0.8_eV": {"here": 3, "at_the_same_sites_in_the_perfect_film": 1}}, "rough_addition_to_the_shifts_beside_the_defect_if_it_were_alone,_with_no_background_or_free_carriers,_as_a_point_charge_in_the_film's_calculated_static_permittivity_eV": 0.39, "mean_seconds_for_one_hole_on_16_vCPUs,_with_the_last_two_starting_from_r²SCAN's_orbitals": {"the start in PBEsol": 262, "r²SCAN": 403, "LAK": 427, "HSE06": 2662}, "run_times": ["r²SCAN ground state, with core levels and field gradients, in VASP, 2 runs (179 to 180 atoms): 800 to 1,037 s each on 16 vCPUs (AMD EPYC).", "single points with a core hole in r²SCAN, then LAK, then HSE06, in VASP, 2 runs (179 atoms): 3,477 to 4,034 s each on 16 vCPUs (AMD EPYC, Intel Xeon).", "LAK ground state, with core levels and field gradients, in VASP (179 atoms): 815 s on 16 vCPUs (Intel Xeon).", "HSE06 ground state, with core levels and field gradients, in VASP (179 atoms): 4,457 s on 16 vCPUs (AMD EPYC)."]}